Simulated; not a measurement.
{"series": "On fluorides and fluorinated surfaces, a metal atom takes 4 C₂H₅ in exchange for the surface's halide", "what_changes": "the surface", "about": "These values are gathered from the members' own records, and the series may have further members that aren't given here. A pair of members is compared in the methods that have both. The methods disagree on it if two put it in opposite orders, each by more than any stated margin, and it's otherwise too close to tell if one is within that margin. Signs are counted likewise. A percentage is null where the mean size is within the margin. Agreement between methods doesn't show that they're right.", "quantities": [{"quantity": "the energy to take up the last ligand from its acid, in eV", "methods_and_checks": ["A model of a step in thermal atomic layer etching. Materials and reagents are varied systematically, so this pair needn't be a known or workable etch. Each value is the energy of its equation's right side less the left, so a large positive one is a very unfavourable step. What isn't in square brackets is a gas. Each gas is the one written molecule, though some would condense or form dimers, as those of Al and Ga do strongly. Plane-wave PAW DFT, with no zero-point terms. Learned potentials proposed the structures, r²SCAN+rVV10 converged them, and any other method is a single point on those. RPBE has no dispersion term, so can put a state that dispersion binds, as it does a large adsorbed molecule, far too high. This sort missed our check against the temperatures at which chlorosilanes and TiCl₄ begin to etch fluoride powders, which tests only an order. Over 17 cases, the energy of an atom's whole removal from one flat face in r²SCAN+rVV10 put 28 of 38 like pairs (74%) in the measured order, where the mark was 75% and chance gives 50%. Those cases rest on seven slabs, and no other ligand or sort of surface was tested. With two or more ligands on the atom, one search alone can miss a far lower form. "], "members": [{"member": "HfF₄(-111)", "note": "[Hf with 3 C₂H₅] + C₂H₆ → [Hf with 4 C₂H₅] + HF. With 3 C₂H₅, a form with a ligand on a neighbouring atom may lie lower. With 4 C₂H₅, a form with a ligand on a neighbouring atom may lie lower. With 4 C₂H₅, a ligand is mainly bonded to a neighbouring Hf atom. This slab ends otherwise than ZrF₄'s of the same face, with two terminal F on the site for one, so their difference isn't the element's.", "r²SCAN+rVV10": 3.22, "HSE06-D3(BJ)": 3.12, "rev-vdW-DF2": 3.1, "RPBE": 3.51, "ωB97M-V": 3.16}, {"member": "HfF₄(100)", "note": "[Hf with 3 C₂H₅] + C₂H₆ → [Hf with 4 C₂H₅] + HF. With 3 C₂H₅, a form with a ligand on a neighbouring atom may lie lower. With 4 C₂H₅, a form with a ligand on a neighbouring atom may lie lower. With 4 C₂H₅, the bonding C of one lies under the surface, and no way there was calculated. So that state's energy isn't that of binding on top.", "r²SCAN+rVV10": 3.28, "HSE06-D3(BJ)": 3.14, "rev-vdW-DF2": 3.17, "ωB97M-V": 3.26}, {"member": "HfF₄(100) with one added HfF₄ unit", "note": "[Hf with 3 C₂H₅] + C₂H₆ → [Hf with 4 C₂H₅] + HF. It starts from a rebuilt surface, 0.09 eV below the prepared one in r²SCAN+rVV10, in which the Hf atom has 6 F as neighbours. HSE06-D3(BJ), rev-vdW-DF2 and above all RPBE put the prepared surface below the rebuilt one, which shifts their values wherever only one side is rebuilt. With 3 C₂H₅, a form with a ligand on a neighbouring atom may lie lower. With 3 C₂H₅, a ligand is mainly bonded to a neighbouring Hf atom. With 4 C₂H₅, a form with a ligand on a neighbouring atom may lie lower. With 4 C₂H₅, the Hf atom has moved 2.1 Å from its place in the rebuilt surface. With 4 C₂H₅, a ligand is mainly bonded to a neighbouring Hf atom.", "r²SCAN+rVV10": 3.15, "HSE06-D3(BJ)": 2.98, "rev-vdW-DF2": 3.02, "RPBE": 3.21, "ωB97M-V": 3.11}, {"member": "SnF₄(001)", "note": "No reliable value was found."}, {"member": "amorphous HfF₄", "note": "[Hf with 3 C₂H₅] + C₂H₆ → [Hf with 4 C₂H₅] + HF. With 3 C₂H₅, a form with a ligand on a neighbouring atom may lie lower. With 4 C₂H₅, a form with a ligand on a neighbouring atom may lie lower. Its own record lists a doubt.", "r²SCAN+rVV10": 3.1, "HSE06-D3(BJ)": 2.9, "rev-vdW-DF2": 2.98, "ωB97M-V": 3.08}, {"member": "amorphous HfOF₂", "note": "[Hf with 3 C₂H₅] + C₂H₆ → [Hf with 4 C₂H₅] + HF. It starts from a rebuilt surface, 0.24 eV below the prepared one in r²SCAN+rVV10, in which the Hf atom has moved 2.1 Å and has 6 F and 1 O as neighbours. With 3 C₂H₅, a form with a ligand on a neighbouring atom may lie lower. With 3 C₂H₅, 1 of the surface's own F has gone to a new site, and that state's energy includes this, on which the methods can differ much. With 4 C₂H₅, 1 of the surface's own F has gone to a new site, and that state's energy includes this, on which the methods can differ much. By a learned potential, the surface with 4 C₂H₅ on its Hf atom and 4 F fewer is metastable by about 0.4 eV. Its own record lists a doubt.", "r²SCAN+rVV10": 3.2, "HSE06-D3(BJ)": 2.96, "rev-vdW-DF2": 3.07, "RPBE": 3.56, "ωB97M-V": 3.12}, {"member": "amorphous HfO₂ with 6.7 F per nm²", "note": "[Hf with 3 C₂H₅] + C₂H₆ → [Hf with 4 C₂H₅] + HF. It starts from a rebuilt surface, 0.21 eV below the prepared one in r²SCAN+rVV10, in which the Hf atom has 5 F and 1 O as neighbours. An O and an F beside that atom have traded sites. With 3 C₂H₅, a ligand is mainly bonded to a neighbouring Hf atom. With 4 C₂H₅, a ligand is mainly bonded to a neighbouring Hf atom. By a learned potential, the surface with 3 C₂H₅ on its Hf atom and 3 F fewer is metastable by about 0.5 eV. The whole face can rebuild to a lower form. Its own record lists a doubt.", "r²SCAN+rVV10": 3.06, "HSE06-D3(BJ)": 2.84, "rev-vdW-DF2": 2.94, "RPBE": 3.36, "ωB97M-V": 2.96}, {"member": "amorphous ZrF₄", "note": "[Zr with 3 C₂H₅] + C₂H₆ → [Zr with 4 C₂H₅] + HF. With 3 C₂H₅, a form with a ligand on a neighbouring atom may lie lower. With 4 C₂H₅, a form with a ligand on a neighbouring atom may lie lower. With 4 C₂H₅, a ligand is mainly bonded to a neighbouring Zr atom. Its own record lists a doubt.", "r²SCAN+rVV10": 3.08, "HSE06-D3(BJ)": 2.92, "rev-vdW-DF2": 2.96, "RPBE": 3.34, "ωB97M-V": 3.08}, {"member": "fluorinated monoclinic HfO₂(-111), with 18.3 F per nm²", "note": "[Hf with 3 C₂H₅] + C₂H₆ → [Hf with 4 C₂H₅] + HF. It starts from a rebuilt surface, 1.19 eV below the prepared one in r²SCAN+rVV10, in which the Hf atom has already come out onto the surface, 6.3 Å from its site, and has 6 F as neighbours. An O and an F have also traded sites 8 Å from that atom, which gives 0.2 eV of that gain. With 3 C₂H₅, a form with a ligand on a neighbouring atom may lie lower. With 3 C₂H₅, 1 of the surface's own O has changed site. That state's energy includes this, on which the methods can differ much. With 3 C₂H₅, the Hf atom has moved 6.4 Å from its place in the rebuilt surface. With 4 C₂H₅, a form with a ligand on a neighbouring atom may lie lower. With 4 C₂H₅, 1 of the surface's own O has changed site. That state's energy includes this, on which the methods can differ much. With 4 C₂H₅, the Hf atom has moved 6.2 Å from its place in the rebuilt surface. The whole face can rebuild to a lower form. Its own record lists a doubt.", "r²SCAN+rVV10": 3.15, "HSE06-D3(BJ)": 2.98, "rev-vdW-DF2": 3.05, "RPBE": 3.57, "ωB97M-V": 3.04}, {"member": "fluorinated monoclinic ZrO₂(-111), with 18.0 F per nm²", "note": "[Zr with 3 C₂H₅] + C₂H₆ → [Zr with 4 C₂H₅] + HF. It starts from a rebuilt surface, 0.85 eV below the prepared one in r²SCAN+rVV10, in which the Zr atom has already come out onto the surface, 6.4 Å from its site, and has 6 F as neighbours. An O and an F have also traded sites 8 Å from that atom, which gives 0.2 eV of that gain. With 3 C₂H₅, a form with a ligand on a neighbouring atom may lie lower. With 3 C₂H₅, 1 of the surface's own O has changed site. That state's energy includes this, on which the methods can differ much. With 3 C₂H₅, the Zr atom has moved 6.4 Å from its place in the rebuilt surface. With 4 C₂H₅, a form with a ligand on a neighbouring atom may lie lower. With 4 C₂H₅, 1 of the surface's own O has changed site. That state's energy includes this, on which the methods can differ much. With 4 C₂H₅, the Zr atom has moved 6.5 Å from its place in the rebuilt surface. With 4 C₂H₅, a ligand is mainly bonded to a neighbouring Zr atom. The whole face can rebuild to a lower form. Its own record lists a doubt.", "r²SCAN+rVV10": 3.02, "HSE06-D3(BJ)": 2.81, "rev-vdW-DF2": 2.9, "RPBE": 3.29, "ωB97M-V": 2.98}, {"member": "fluorinated rutile SnO₂(110), with 9.3 F per nm²", "note": "[Sn with 3 C₂H₅] + C₂H₆ → [Sn with 4 C₂H₅] + HF. With 3 C₂H₅, 2 of the surface's own O have changed site. That state's energy includes this, on which the methods can differ much. With 3 C₂H₅, the Sn atom has moved 5.2 Å from its site, and is already partly removed. On the surface SnC₈H₂₀ is held as a cation, with a Bader charge of +0.5. With 4 C₂H₅, the Sn atom has moved 6.8 Å from its site, and is already partly removed. By a learned potential, the surface with 3 C₂H₅ on its Sn atom and 3 F fewer is metastable by about 2.2 eV. Its own record lists a doubt.", "r²SCAN+rVV10": 2.35, "rev-vdW-DF2": 2.0, "RPBE": 2.05, "ωB97M-V": 2.32}, {"member": "β-ZrF₄(-111)", "note": "[Zr with 3 C₂H₅] + C₂H₆ → [Zr with 4 C₂H₅] + HF. With 3 C₂H₅, a form with a ligand on a neighbouring atom may lie lower. With 4 C₂H₅, a ligand is mainly bonded to a neighbouring Zr atom. By DFT, the surface with 4 C₂H₅ on its Zr atom and 4 F fewer is metastable by about 0.3 eV.", "r²SCAN+rVV10": 3.15, "HSE06-D3(BJ)": 2.87, "rev-vdW-DF2": 2.99, "ωB97M-V": 3.2}, {"member": "β-ZrF₄(100)", "note": "[Zr with 3 C₂H₅] + C₂H₆ → [Zr with 4 C₂H₅] + HF. With 3 C₂H₅, a form with a ligand on a neighbouring atom may lie lower. With 4 C₂H₅, a form with a ligand on a neighbouring atom may lie lower. With 4 C₂H₅, a ligand is mainly bonded to a neighbouring Zr atom. With 4 C₂H₅, the bonding C of one lies under the surface, and no way there was calculated. So that state's energy isn't that of binding on top.", "r²SCAN+rVV10": 3.12, "HSE06-D3(BJ)": 3.1, "rev-vdW-DF2": 3.08, "RPBE": 3.85, "ωB97M-V": 3.17}, {"member": "β-ZrF₄(100) with one added ZrF₄ unit", "note": "[Zr with 3 C₂H₅] + C₂H₆ → [Zr with 4 C₂H₅] + HF. It starts from a rebuilt surface, 0.06 eV below the prepared one in r²SCAN+rVV10, in which the Zr atom has 6 F as neighbours. HSE06-D3(BJ), rev-vdW-DF2 and above all RPBE put the prepared surface below the rebuilt one, which shifts their values wherever only one side is rebuilt. With 3 C₂H₅, a form with a ligand on a neighbouring atom may lie lower. With 3 C₂H₅, a ligand is mainly bonded to a neighbouring Zr atom. With 4 C₂H₅, a form with a ligand on a neighbouring atom may lie lower. With 4 C₂H₅, the Zr atom has moved 2.1 Å from its place in the rebuilt surface.", "r²SCAN+rVV10": 3.2, "HSE06-D3(BJ)": 3.06, "rev-vdW-DF2": 3.07, "RPBE": 3.28, "ωB97M-V": 3.2}]}, {"quantity": "the energy for the atom to leave with its ligands, in eV", "methods_and_checks": ["A model of a step in thermal atomic layer etching. Materials and reagents are varied systematically, so this pair needn't be a known or workable etch. Each value is the energy of its equation's right side less the left, so a large positive one is a very unfavourable step. What isn't in square brackets is a gas. Each gas is the one written molecule, though some would condense or form dimers, as those of Al and Ga do strongly. Plane-wave PAW DFT, with no zero-point terms. Learned potentials proposed the structures, r²SCAN+rVV10 converged them, and any other method is a single point on those. RPBE has no dispersion term, so can put a state that dispersion binds, as it does a large adsorbed molecule, far too high. This sort missed our check against the temperatures at which chlorosilanes and TiCl₄ begin to etch fluoride powders, which tests only an order. Over 17 cases, the energy of an atom's whole removal from one flat face in r²SCAN+rVV10 put 28 of 38 like pairs (74%) in the measured order, where the mark was 75% and chance gives 50%. Those cases rest on seven slabs, and no other ligand or sort of surface was tested. With two or more ligands on the atom, one search alone can miss a far lower form. "], "members": [{"member": "HfF₄(-111)", "note": "[Hf with 4 C₂H₅] → [vacancy] + Hf(C₂H₅)₄. With 4 C₂H₅, a form with a ligand on a neighbouring atom may lie lower. With 4 C₂H₅, a ligand is mainly bonded to a neighbouring Hf atom. This slab ends otherwise than ZrF₄'s of the same face, with two terminal F on the site for one, so their difference isn't the element's.", "r²SCAN+rVV10": 2.07, "HSE06-D3(BJ)": 1.99, "rev-vdW-DF2": 1.51, "RPBE": -0.73, "ωB97M-V": 2.08}, {"member": "HfF₄(100)", "note": "[Hf with 4 C₂H₅] → [vacancy] + Hf(C₂H₅)₄. With 4 C₂H₅, a form with a ligand on a neighbouring atom may lie lower. With 4 C₂H₅, the bonding C of one lies under the surface, and no way there was calculated. So that state's energy isn't that of binding on top.", "r²SCAN+rVV10": 2.4, "HSE06-D3(BJ)": 2.01, "rev-vdW-DF2": 1.43, "ωB97M-V": 2.46}, {"member": "HfF₄(100) with one added HfF₄ unit", "note": "[Hf with 4 C₂H₅] → [vacancy] + Hf(C₂H₅)₄. It starts from a rebuilt surface, 0.09 eV below the prepared one in r²SCAN+rVV10, in which the Hf atom has 6 F as neighbours. HSE06-D3(BJ), rev-vdW-DF2 and above all RPBE put the prepared surface below the rebuilt one, which shifts their values wherever only one side is rebuilt. With 4 C₂H₅, a form with a ligand on a neighbouring atom may lie lower. With 4 C₂H₅, the Hf atom has moved 2.1 Å from its place in the rebuilt surface. With 4 C₂H₅, a ligand is mainly bonded to a neighbouring Hf atom.", "r²SCAN+rVV10": 1.88, "HSE06-D3(BJ)": 1.59, "rev-vdW-DF2": 1.18, "ωB97M-V": 1.9}, {"member": "SnF₄(001)", "note": "No reliable value was found."}, {"member": "amorphous HfF₄", "note": "[Hf with 4 C₂H₅] → [vacancy] + Hf(C₂H₅)₄. With 4 C₂H₅, a form with a ligand on a neighbouring atom may lie lower. Its own record lists a doubt.", "r²SCAN+rVV10": 2.37, "rev-vdW-DF2": 1.61, "ωB97M-V": 2.46}, {"member": "amorphous HfOF₂", "note": "[Hf with 4 C₂H₅] → [vacancy] + Hf(C₂H₅)₄. It starts from a rebuilt surface, 0.24 eV below the prepared one in r²SCAN+rVV10, in which the Hf atom has moved 2.1 Å and has 6 F and 1 O as neighbours. With 4 C₂H₅, 1 of the surface's own F has gone to a new site, and that state's energy includes this, on which the methods can differ much. By a learned potential, the surface with 4 C₂H₅ on its Hf atom and 4 F fewer is metastable by about 0.4 eV. Its own record lists a doubt.", "r²SCAN+rVV10": 2.63, "rev-vdW-DF2": 1.81, "RPBE": -1.61, "ωB97M-V": 2.74}, {"member": "amorphous HfO₂ with 6.7 F per nm²", "note": "[Hf with 4 C₂H₅] → [vacancy] + Hf(C₂H₅)₄. It starts from a rebuilt surface, 0.21 eV below the prepared one in r²SCAN+rVV10, in which the Hf atom has 5 F and 1 O as neighbours. An O and an F beside that atom have traded sites. With 4 C₂H₅, a ligand is mainly bonded to a neighbouring Hf atom. Around the vacancy, 1 of the surface's own O has changed site. That state's energy includes this, on which the methods can differ much. By a learned potential, the surface with 4 C₂H₅ on its Hf atom and 4 F fewer is metastable by about 0.3 eV. The whole face can rebuild to a lower form. Its own record lists a doubt.", "r²SCAN+rVV10": 3.6, "HSE06-D3(BJ)": 3.61, "rev-vdW-DF2": 2.77, "RPBE": -0.16, "ωB97M-V": 3.9}, {"member": "amorphous ZrF₄", "note": "[Zr with 4 C₂H₅] → [vacancy] + Zr(C₂H₅)₄. With 4 C₂H₅, a form with a ligand on a neighbouring atom may lie lower. With 4 C₂H₅, a ligand is mainly bonded to a neighbouring Zr atom. Its own record lists a doubt.", "r²SCAN+rVV10": 2.4, "rev-vdW-DF2": 1.95, "ωB97M-V": 2.35}, {"member": "fluorinated monoclinic HfO₂(-111), with 18.3 F per nm²", "note": "[Hf with 4 C₂H₅] → [vacancy] + Hf(C₂H₅)₄. It starts from a rebuilt surface, 1.19 eV below the prepared one in r²SCAN+rVV10, in which the Hf atom has already come out onto the surface, 6.3 Å from its site, and has 6 F as neighbours. An O and an F have also traded sites 8 Å from that atom, which gives 0.2 eV of that gain. With 4 C₂H₅, a form with a ligand on a neighbouring atom may lie lower. With 4 C₂H₅, 1 of the surface's own O has changed site. That state's energy includes this, on which the methods can differ much. With 4 C₂H₅, the Hf atom has moved 6.2 Å from its place in the rebuilt surface. The whole face can rebuild to a lower form. Its own record lists a doubt.", "r²SCAN+rVV10": 2.44, "rev-vdW-DF2": 1.62, "ωB97M-V": 2.64}, {"member": "fluorinated monoclinic ZrO₂(-111), with 18.0 F per nm²", "note": "[Zr with 4 C₂H₅] → [vacancy] + Zr(C₂H₅)₄. It starts from a rebuilt surface, 0.85 eV below the prepared one in r²SCAN+rVV10, in which the Zr atom has already come out onto the surface, 6.4 Å from its site, and has 6 F as neighbours. An O and an F have also traded sites 8 Å from that atom, which gives 0.2 eV of that gain. With 4 C₂H₅, a form with a ligand on a neighbouring atom may lie lower. With 4 C₂H₅, 1 of the surface's own O has changed site. That state's energy includes this, on which the methods can differ much. With 4 C₂H₅, the Zr atom has moved 6.5 Å from its place in the rebuilt surface. With 4 C₂H₅, a ligand is mainly bonded to a neighbouring Zr atom. The whole face can rebuild to a lower form. Its own record lists a doubt.", "r²SCAN+rVV10": 2.71, "HSE06-D3(BJ)": 2.71, "rev-vdW-DF2": 2.07, "ωB97M-V": 2.89}, {"member": "fluorinated rutile SnO₂(110), with 9.3 F per nm²", "note": "[Sn with 4 C₂H₅] → [vacancy] + Sn(C₂H₅)₄. On the surface SnC₈H₂₀ is held as a cation, with a Bader charge of +0.5. With 4 C₂H₅, the Sn atom has moved 6.8 Å from its site, and is already partly removed. By a learned potential, the surface with 4 C₂H₅ on its Sn atom and 4 F fewer is metastable by about 0.3 eV. Its own record lists a doubt.", "r²SCAN+rVV10": 1.65, "HSE06-D3(BJ)": 1.67, "rev-vdW-DF2": 1.44, "RPBE": -0.06, "ωB97M-V": 1.64}, {"member": "β-ZrF₄(-111)", "note": "[Zr with 4 C₂H₅] → [vacancy] + Zr(C₂H₅)₄. With 4 C₂H₅, a ligand is mainly bonded to a neighbouring Zr atom. By DFT, the surface with 4 C₂H₅ on its Zr atom and 4 F fewer is metastable by about 0.3 eV.", "r²SCAN+rVV10": 1.81, "HSE06-D3(BJ)": 1.72, "rev-vdW-DF2": 1.19, "ωB97M-V": 1.69}, {"member": "β-ZrF₄(100)", "note": "[Zr with 4 C₂H₅] → [vacancy] + Zr(C₂H₅)₄. With 4 C₂H₅, a form with a ligand on a neighbouring atom may lie lower. With 4 C₂H₅, a ligand is mainly bonded to a neighbouring Zr atom. With 4 C₂H₅, the bonding C of one lies under the surface, and no way there was calculated. So that state's energy isn't that of binding on top.", "r²SCAN+rVV10": 2.49, "HSE06-D3(BJ)": 2.09, "rev-vdW-DF2": 1.55, "ωB97M-V": 2.5}, {"member": "β-ZrF₄(100) with one added ZrF₄ unit", "note": "[Zr with 4 C₂H₅] → [vacancy] + Zr(C₂H₅)₄. It starts from a rebuilt surface, 0.06 eV below the prepared one in r²SCAN+rVV10, in which the Zr atom has 6 F as neighbours. HSE06-D3(BJ), rev-vdW-DF2 and above all RPBE put the prepared surface below the rebuilt one, which shifts their values wherever only one side is rebuilt. With 4 C₂H₅, a form with a ligand on a neighbouring atom may lie lower. With 4 C₂H₅, the Zr atom has moved 2.1 Å from its place in the rebuilt surface.", "r²SCAN+rVV10": 2.05, "HSE06-D3(BJ)": 1.79, "rev-vdW-DF2": 1.42, "RPBE": -1.0, "ωB97M-V": 2.02}]}, {"quantity": "the energy of the whole removal from this site, in eV", "methods_and_checks": ["A model of a step in thermal atomic layer etching. Materials and reagents are varied systematically, so this pair needn't be a known or workable etch. Each value is the energy of its equation's right side less the left, so a large positive one is a very unfavourable step. What isn't in square brackets is a gas. Each gas is the one written molecule, though some would condense or form dimers, as those of Al and Ga do strongly. Plane-wave PAW DFT, with no zero-point terms. Learned potentials proposed the structures, r²SCAN+rVV10 converged them, and any other method is a single point on those. RPBE has no dispersion term, so can put a state that dispersion binds, as it does a large adsorbed molecule, far too high. This sort missed our check against the temperatures at which chlorosilanes and TiCl₄ begin to etch fluoride powders, which tests only an order. Over 17 cases, the energy of an atom's whole removal from one flat face in r²SCAN+rVV10 put 28 of 38 like pairs (74%) in the measured order, where the mark was 75% and chance gives 50%. Those cases rest on seven slabs, and no other ligand or sort of surface was tested. With two or more ligands on the atom, one search alone can miss a far lower form. "], "members": [{"member": "HfF₄(-111)", "note": "[surface] + 4 C₂H₆ → [vacancy] + Hf(C₂H₅)₄ + 4 HF. This slab ends otherwise than ZrF₄'s of the same face, with two terminal F on the site for one, so their difference isn't the element's.", "r²SCAN+rVV10": 13.11, "HSE06-D3(BJ)": 12.48, "rev-vdW-DF2": 12.24, "RPBE": 11.3, "ωB97M-V": 12.9}, {"member": "HfF₄(100)", "note": "[surface] + 4 C₂H₆ → [vacancy] + Hf(C₂H₅)₄ + 4 HF.", "r²SCAN+rVV10": 13.8, "HSE06-D3(BJ)": 12.91, "rev-vdW-DF2": 12.58, "RPBE": 10.95, "ωB97M-V": 13.63}, {"member": "HfF₄(100) with one added HfF₄ unit", "note": "[surface] + 4 C₂H₆ → [vacancy] + Hf(C₂H₅)₄ + 4 HF. It starts from a rebuilt surface, 0.09 eV below the prepared one in r²SCAN+rVV10, in which the Hf atom has 6 F as neighbours. HSE06-D3(BJ), rev-vdW-DF2 and above all RPBE put the prepared surface below the rebuilt one, which shifts their values wherever only one side is rebuilt.", "r²SCAN+rVV10": 12.36, "HSE06-D3(BJ)": 11.29, "rev-vdW-DF2": 11.16, "RPBE": 9.36, "ωB97M-V": 12.21}, {"member": "SnF₄(001)", "note": "[surface] + 4 C₂H₆ → [vacancy] + Sn(C₂H₅)₄ + 4 HF. Its own record lists a doubt.", "r²SCAN+rVV10": 8.05, "HSE06-D3(BJ)": 6.93, "rev-vdW-DF2": 6.41, "RPBE": 5.03, "ωB97M-V": 7.39}, {"member": "amorphous HfF₄", "note": "[surface] + 4 C₂H₆ → [vacancy] + Hf(C₂H₅)₄ + 4 HF. Its own record lists a doubt.", "r²SCAN+rVV10": 13.15, "HSE06-D3(BJ)": 12.41, "rev-vdW-DF2": 12.12, "RPBE": 10.85, "ωB97M-V": 13.0}, {"member": "amorphous HfOF₂", "note": "[surface] + 4 C₂H₆ → [vacancy] + Hf(C₂H₅)₄ + 4 HF. It starts from a rebuilt surface, 0.24 eV below the prepared one in r²SCAN+rVV10, in which the Hf atom has moved 2.1 Å and has 6 F and 1 O as neighbours. Its own record lists a doubt.", "r²SCAN+rVV10": 13.34, "HSE06-D3(BJ)": 12.33, "rev-vdW-DF2": 12.14, "RPBE": 10.36, "ωB97M-V": 13.23}, {"member": "amorphous HfO₂ with 6.7 F per nm²", "note": "[surface] + 4 C₂H₆ → [vacancy] + Hf(C₂H₅)₄ + 4 HF. It starts from a rebuilt surface, 0.21 eV below the prepared one in r²SCAN+rVV10, in which the Hf atom has 5 F and 1 O as neighbours. An O and an F beside that atom have traded sites. Around the vacancy, 1 of the surface's own O has changed site. That state's energy includes this, on which the methods can differ much. The whole face can rebuild to a lower form. Its own record lists a doubt.", "r²SCAN+rVV10": 14.68, "HSE06-D3(BJ)": 13.95, "rev-vdW-DF2": 13.53, "RPBE": 12.11, "ωB97M-V": 14.61}, {"member": "amorphous ZrF₄", "note": "[surface] + 4 C₂H₆ → [vacancy] + Zr(C₂H₅)₄ + 4 HF. Its own record lists a doubt.", "r²SCAN+rVV10": 13.27, "HSE06-D3(BJ)": 12.58, "rev-vdW-DF2": 12.48, "RPBE": 11.69, "ωB97M-V": 13.16}, {"member": "fluorinated monoclinic HfO₂(-111), with 18.3 F per nm²", "note": "[surface] + 4 C₂H₆ → [vacancy] + Hf(C₂H₅)₄ + 4 HF. It starts from a rebuilt surface, 1.19 eV below the prepared one in r²SCAN+rVV10, in which the Hf atom has already come out onto the surface, 6.3 Å from its site, and has 6 F as neighbours. An O and an F have also traded sites 8 Å from that atom, which gives 0.2 eV of that gain. The whole face can rebuild to a lower form. Its own record lists a doubt.", "r²SCAN+rVV10": 12.93, "HSE06-D3(BJ)": 12.27, "rev-vdW-DF2": 12.08, "RPBE": 11.17, "ωB97M-V": 12.81}, {"member": "fluorinated monoclinic ZrO₂(-111), with 18.0 F per nm²", "note": "[surface] + 4 C₂H₆ → [vacancy] + Zr(C₂H₅)₄ + 4 HF. It starts from a rebuilt surface, 0.85 eV below the prepared one in r²SCAN+rVV10, in which the Zr atom has already come out onto the surface, 6.4 Å from its site, and has 6 F as neighbours. An O and an F have also traded sites 8 Å from that atom, which gives 0.2 eV of that gain. The whole face can rebuild to a lower form. Its own record lists a doubt.", "r²SCAN+rVV10": 12.95, "HSE06-D3(BJ)": 12.31, "rev-vdW-DF2": 12.19, "RPBE": 11.24, "ωB97M-V": 12.89}, {"member": "fluorinated rutile SnO₂(110), with 9.3 F per nm²", "note": "[surface] + 4 C₂H₆ → [vacancy] + Sn(C₂H₅)₄ + 4 HF. Its own record lists a doubt.", "r²SCAN+rVV10": 9.44, "HSE06-D3(BJ)": 8.62, "rev-vdW-DF2": 7.83, "RPBE": 6.23, "ωB97M-V": 9.08}, {"member": "β-ZrF₄(-111)", "note": "[surface] + 4 C₂H₆ → [vacancy] + Zr(C₂H₅)₄ + 4 HF.", "r²SCAN+rVV10": 13.04, "HSE06-D3(BJ)": 12.26, "rev-vdW-DF2": 12.11, "RPBE": 10.87, "ωB97M-V": 12.93}, {"member": "β-ZrF₄(100)", "note": "[surface] + 4 C₂H₆ → [vacancy] + Zr(C₂H₅)₄ + 4 HF.", "r²SCAN+rVV10": 13.74, "HSE06-D3(BJ)": 12.94, "rev-vdW-DF2": 12.66, "RPBE": 11.0, "ωB97M-V": 13.68}, {"member": "β-ZrF₄(100) with one added ZrF₄ unit", "note": "[surface] + 4 C₂H₆ → [vacancy] + Zr(C₂H₅)₄ + 4 HF. It starts from a rebuilt surface, 0.06 eV below the prepared one in r²SCAN+rVV10, in which the Zr atom has 6 F as neighbours. HSE06-D3(BJ), rev-vdW-DF2 and above all RPBE put the prepared surface below the rebuilt one, which shifts their values wherever only one side is rebuilt.", "r²SCAN+rVV10": 12.39, "HSE06-D3(BJ)": 11.38, "rev-vdW-DF2": 11.3, "RPBE": 9.48, "ωB97M-V": 12.31}], "agreement": {"margin": 0.03, "all methods but RPBE": {"on_each_member's_sign": {"agree": 14, "disagree": 0}, "on_each_pair's_order": {"agree": 76, "disagree": 8, "too_close_to_tell": 7}}, "all methods": {"on_each_member's_sign": {"agree": 14, "disagree": 0}, "on_each_pair's_order": {"agree": 66, "disagree": 20, "too_close_to_tell": 5}}, "HSE06-D3(BJ) against r²SCAN+rVV10": {"on_each_member's_sign": {"agree": 14, "disagree": 0}, "on_each_pair's_order": {"agree": 81, "disagree": 5, "too_close_to_tell": 5}, "mean_difference": -0.828, "mean_absolute_difference_as_percent_of_the_mean_size": 6.6, "mean_absolute_difference_in_changes_between_members_as_percent_of_their_mean_size": 11.3}, "rev-vdW-DF2 against r²SCAN+rVV10": {"on_each_member's_sign": {"agree": 14, "disagree": 0}, "on_each_pair's_order": {"agree": 78, "disagree": 7, "too_close_to_tell": 6}, "mean_difference": -1.1, "mean_absolute_difference_as_percent_of_the_mean_size": 8.7, "mean_absolute_difference_in_changes_between_members_as_percent_of_their_mean_size": 17.9}, "ωB97M-V against r²SCAN+rVV10": {"on_each_member's_sign": {"agree": 14, "disagree": 0}, "on_each_pair's_order": {"agree": 86, "disagree": 1, "too_close_to_tell": 4}, "mean_difference": -0.173, "mean_absolute_difference_as_percent_of_the_mean_size": 1.4, "mean_absolute_difference_in_changes_between_members_as_percent_of_their_mean_size": 8.6}, "RPBE against r²SCAN+rVV10": {"on_each_member's_sign": {"agree": 14, "disagree": 0}, "on_each_pair's_order": {"agree": 68, "disagree": 20, "too_close_to_tell": 3}, "mean_difference": -2.47, "mean_absolute_difference_as_percent_of_the_mean_size": 19.6, "mean_absolute_difference_in_changes_between_members_as_percent_of_their_mean_size": 38.9}}}, {"quantity": "the energy of the whole removal from the bulk crystal, in eV", "methods_and_checks": ["A model of a step in thermal atomic layer etching. Materials and reagents are varied systematically, so this pair needn't be a known or workable etch. Each value is the energy of its equation's right side less the left, so a large positive one is a very unfavourable step. What isn't in square brackets is a gas. Each gas is the one written molecule, though some would condense or form dimers, as those of Al and Ga do strongly. Plane-wave PAW DFT, with no zero-point terms. Learned potentials proposed the structures, r²SCAN+rVV10 converged them, and any other method is a single point on those. RPBE has no dispersion term, so can put a state that dispersion binds, as it does a large adsorbed molecule, far too high. This sort missed our check against the temperatures at which chlorosilanes and TiCl₄ begin to etch fluoride powders, which tests only an order. Over 17 cases, the energy of an atom's whole removal from one flat face in r²SCAN+rVV10 put 28 of 38 like pairs (74%) in the measured order, where the mark was 75% and chance gives 50%. Those cases rest on seven slabs, and no other ligand or sort of surface was tested. With two or more ligands on the atom, one search alone can miss a far lower form. "], "members": [{"member": "HfF₄(-111)", "note": "[Hf's share of the crystal] + 4 C₂H₆ → Hf(C₂H₅)₄ + 4 HF. It doesn't depend on the face.", "r²SCAN+rVV10": 12.88, "HSE06-D3(BJ)": 12.06, "rev-vdW-DF2": 11.87, "RPBE": 10.63, "ωB97M-V": 12.72}, {"member": "HfF₄(100)", "note": "[Hf's share of the crystal] + 4 C₂H₆ → Hf(C₂H₅)₄ + 4 HF. It doesn't depend on the face.", "r²SCAN+rVV10": 12.88, "HSE06-D3(BJ)": 12.06, "rev-vdW-DF2": 11.87, "RPBE": 10.63, "ωB97M-V": 12.72}, {"member": "HfF₄(100) with one added HfF₄ unit", "note": "[Hf's share of the crystal] + 4 C₂H₆ → Hf(C₂H₅)₄ + 4 HF. It doesn't depend on the face.", "r²SCAN+rVV10": 12.88, "HSE06-D3(BJ)": 12.06, "rev-vdW-DF2": 11.87, "RPBE": 10.63, "ωB97M-V": 12.72}, {"member": "SnF₄(001)", "note": "[Sn's share of the crystal] + 4 C₂H₆ → Sn(C₂H₅)₄ + 4 HF. It doesn't depend on the face. Its own record lists a doubt.", "r²SCAN+rVV10": 5.62, "HSE06-D3(BJ)": 4.63, "rev-vdW-DF2": 4.6, "RPBE": 3.85, "ωB97M-V": 5.06}, {"member": "β-ZrF₄(-111)", "note": "[Zr's share of the crystal] + 4 C₂H₆ → Zr(C₂H₅)₄ + 4 HF. It doesn't depend on the face.", "r²SCAN+rVV10": 12.89, "HSE06-D3(BJ)": 12.13, "rev-vdW-DF2": 11.98, "RPBE": 10.73, "ωB97M-V": 12.81}, {"member": "β-ZrF₄(100)", "note": "[Zr's share of the crystal] + 4 C₂H₆ → Zr(C₂H₅)₄ + 4 HF. It doesn't depend on the face.", "r²SCAN+rVV10": 12.89, "HSE06-D3(BJ)": 12.13, "rev-vdW-DF2": 11.98, "RPBE": 10.73, "ωB97M-V": 12.81}, {"member": "β-ZrF₄(100) with one added ZrF₄ unit", "note": "[Zr's share of the crystal] + 4 C₂H₆ → Zr(C₂H₅)₄ + 4 HF. It doesn't depend on the face.", "r²SCAN+rVV10": 12.89, "HSE06-D3(BJ)": 12.13, "rev-vdW-DF2": 11.98, "RPBE": 10.73, "ωB97M-V": 12.81}], "agreement": {"margin": 0.03, "all methods but RPBE": {"on_each_member's_sign": {"agree": 7, "disagree": 0}, "on_each_pair's_order": {"agree": 6, "disagree": 0, "too_close_to_tell": 15}}, "all methods": {"on_each_member's_sign": {"agree": 7, "disagree": 0}, "on_each_pair's_order": {"agree": 6, "disagree": 0, "too_close_to_tell": 15}}, "HSE06-D3(BJ) against r²SCAN+rVV10": {"on_each_member's_sign": {"agree": 7, "disagree": 0}, "on_each_pair's_order": {"agree": 6, "disagree": 0, "too_close_to_tell": 15}, "mean_difference": -0.819, "mean_absolute_difference_as_percent_of_the_mean_size": 6.9, "mean_absolute_difference_in_changes_between_members_as_percent_of_their_mean_size": 4.0}, "rev-vdW-DF2 against r²SCAN+rVV10": {"on_each_member's_sign": {"agree": 7, "disagree": 0}, "on_each_pair's_order": {"agree": 6, "disagree": 0, "too_close_to_tell": 15}, "mean_difference": -0.969, "mean_absolute_difference_as_percent_of_the_mean_size": 8.2, "mean_absolute_difference_in_changes_between_members_as_percent_of_their_mean_size": 2.9}, "ωB97M-V against r²SCAN+rVV10": {"on_each_member's_sign": {"agree": 7, "disagree": 0}, "on_each_pair's_order": {"agree": 6, "disagree": 0, "too_close_to_tell": 15}, "mean_difference": -0.183, "mean_absolute_difference_as_percent_of_the_mean_size": 1.5, "mean_absolute_difference_in_changes_between_members_as_percent_of_their_mean_size": 7.7}, "RPBE against r²SCAN+rVV10": {"on_each_member's_sign": {"agree": 7, "disagree": 0}, "on_each_pair's_order": {"agree": 6, "disagree": 0, "too_close_to_tell": 15}, "mean_difference": -2.14, "mean_absolute_difference_as_percent_of_the_mean_size": 18.1, "mean_absolute_difference_in_changes_between_members_as_percent_of_their_mean_size": 7.8}}}, {"quantity": "the energy to take up the last ligand from another reagent, in eV", "methods_and_checks": ["A model of a step in thermal atomic layer etching. Materials and reagents are varied systematically, so this pair needn't be a known or workable etch. Each value is the energy of its equation's right side less the left, so a large positive one is a very unfavourable step. What isn't in square brackets is a gas. Each gas is the one written molecule, though some would condense or form dimers, as those of Al and Ga do strongly. Plane-wave PAW DFT, with no zero-point terms. Learned potentials proposed the structures, r²SCAN+rVV10 converged them, and any other method is a single point on those. RPBE has no dispersion term, so can put a state that dispersion binds, as it does a large adsorbed molecule, far too high. This sort missed our check against the temperatures at which chlorosilanes and TiCl₄ begin to etch fluoride powders, which tests only an order. Over 17 cases, the energy of an atom's whole removal from one flat face in r²SCAN+rVV10 put 28 of 38 like pairs (74%) in the measured order, where the mark was 75% and chance gives 50%. Those cases rest on seven slabs, and no other ligand or sort of surface was tested. With two or more ligands on the atom, one search alone can miss a far lower form. "], "members": [{"member": "HfF₄(-111)", "note": "[Hf with 3 C₂H₅] + Zn(C₂H₅)₂ → [Hf with 4 C₂H₅] + ZnF(C₂H₅). With 3 C₂H₅, a form with a ligand on a neighbouring atom may lie lower. With 4 C₂H₅, a form with a ligand on a neighbouring atom may lie lower. With 4 C₂H₅, a ligand is mainly bonded to a neighbouring Hf atom. This slab ends otherwise than ZrF₄'s of the same face, with two terminal F on the site for one, so their difference isn't the element's.", "r²SCAN+rVV10": 1.9, "HSE06-D3(BJ)": 1.9, "rev-vdW-DF2": 1.84, "RPBE": 2.23, "ωB97M-V": 1.89}, {"member": "HfF₄(100)", "note": "[Hf with 3 C₂H₅] + Zn(C₂H₅)₂ → [Hf with 4 C₂H₅] + ZnF(C₂H₅). With 3 C₂H₅, a form with a ligand on a neighbouring atom may lie lower. With 4 C₂H₅, a form with a ligand on a neighbouring atom may lie lower. With 4 C₂H₅, the bonding C of one lies under the surface, and no way there was calculated. So that state's energy isn't that of binding on top.", "r²SCAN+rVV10": 1.96, "rev-vdW-DF2": 1.9, "ωB97M-V": 2.0}, {"member": "HfF₄(100) with one added HfF₄ unit", "note": "[Hf with 3 C₂H₅] + Zn(C₂H₅)₂ → [Hf with 4 C₂H₅] + ZnF(C₂H₅). It starts from a rebuilt surface, 0.09 eV below the prepared one in r²SCAN+rVV10, in which the Hf atom has 6 F as neighbours. HSE06-D3(BJ), rev-vdW-DF2 and above all RPBE put the prepared surface below the rebuilt one, which shifts their values wherever only one side is rebuilt. With 3 C₂H₅, a form with a ligand on a neighbouring atom may lie lower. With 3 C₂H₅, a ligand is mainly bonded to a neighbouring Hf atom. With 4 C₂H₅, a form with a ligand on a neighbouring atom may lie lower. With 4 C₂H₅, the Hf atom has moved 2.1 Å from its place in the rebuilt surface. With 4 C₂H₅, a ligand is mainly bonded to a neighbouring Hf atom.", "r²SCAN+rVV10": 1.83, "HSE06-D3(BJ)": 1.76, "rev-vdW-DF2": 1.75, "ωB97M-V": 1.84}, {"member": "SnF₄(001)", "note": "No reliable value was found."}, {"member": "amorphous HfF₄", "note": "[Hf with 3 C₂H₅] + Zn(C₂H₅)₂ → [Hf with 4 C₂H₅] + ZnF(C₂H₅). With 3 C₂H₅, a form with a ligand on a neighbouring atom may lie lower. With 4 C₂H₅, a form with a ligand on a neighbouring atom may lie lower. Its own record lists a doubt.", "r²SCAN+rVV10": 1.78, "HSE06-D3(BJ)": 1.68, "rev-vdW-DF2": 1.71, "ωB97M-V": 1.81}, {"member": "amorphous HfOF₂", "note": "[Hf with 3 C₂H₅] + Zn(C₂H₅)₂ → [Hf with 4 C₂H₅] + ZnF(C₂H₅). It starts from a rebuilt surface, 0.24 eV below the prepared one in r²SCAN+rVV10, in which the Hf atom has moved 2.1 Å and has 6 F and 1 O as neighbours. With 3 C₂H₅, a form with a ligand on a neighbouring atom may lie lower. With 3 C₂H₅, 1 of the surface's own F has gone to a new site, and that state's energy includes this, on which the methods can differ much. With 4 C₂H₅, 1 of the surface's own F has gone to a new site, and that state's energy includes this, on which the methods can differ much. By a learned potential, the surface with 4 C₂H₅ on its Hf atom and 4 F fewer is metastable by about 0.4 eV. Its own record lists a doubt.", "r²SCAN+rVV10": 1.88, "HSE06-D3(BJ)": 1.75, "rev-vdW-DF2": 1.8, "ωB97M-V": 1.86}, {"member": "amorphous HfO₂ with 6.7 F per nm²", "note": "[Hf with 3 C₂H₅] + Zn(C₂H₅)₂ → [Hf with 4 C₂H₅] + ZnF(C₂H₅). It starts from a rebuilt surface, 0.21 eV below the prepared one in r²SCAN+rVV10, in which the Hf atom has 5 F and 1 O as neighbours. An O and an F beside that atom have traded sites. With 3 C₂H₅, a ligand is mainly bonded to a neighbouring Hf atom. With 4 C₂H₅, a ligand is mainly bonded to a neighbouring Hf atom. By a learned potential, the surface with 3 C₂H₅ on its Hf atom and 3 F fewer is metastable by about 0.5 eV. The whole face can rebuild to a lower form. Its own record lists a doubt.", "r²SCAN+rVV10": 1.74, "HSE06-D3(BJ)": 1.62, "rev-vdW-DF2": 1.67, "RPBE": 2.07, "ωB97M-V": 1.7}, {"member": "amorphous ZrF₄", "note": "[Zr with 3 C₂H₅] + Zn(C₂H₅)₂ → [Zr with 4 C₂H₅] + ZnF(C₂H₅). With 3 C₂H₅, a form with a ligand on a neighbouring atom may lie lower. With 4 C₂H₅, a form with a ligand on a neighbouring atom may lie lower. With 4 C₂H₅, a ligand is mainly bonded to a neighbouring Zr atom. Its own record lists a doubt.", "r²SCAN+rVV10": 1.76, "HSE06-D3(BJ)": 1.7, "rev-vdW-DF2": 1.7, "RPBE": 2.06, "ωB97M-V": 1.81}, {"member": "fluorinated monoclinic HfO₂(-111), with 18.3 F per nm²", "note": "[Hf with 3 C₂H₅] + Zn(C₂H₅)₂ → [Hf with 4 C₂H₅] + ZnF(C₂H₅). It starts from a rebuilt surface, 1.19 eV below the prepared one in r²SCAN+rVV10, in which the Hf atom has already come out onto the surface, 6.3 Å from its site, and has 6 F as neighbours. An O and an F have also traded sites 8 Å from that atom, which gives 0.2 eV of that gain. With 3 C₂H₅, a form with a ligand on a neighbouring atom may lie lower. With 3 C₂H₅, 1 of the surface's own O has changed site. That state's energy includes this, on which the methods can differ much. With 3 C₂H₅, the Hf atom has moved 6.4 Å from its place in the rebuilt surface. With 4 C₂H₅, a form with a ligand on a neighbouring atom may lie lower. With 4 C₂H₅, 1 of the surface's own O has changed site. That state's energy includes this, on which the methods can differ much. With 4 C₂H₅, the Hf atom has moved 6.2 Å from its place in the rebuilt surface. The whole face can rebuild to a lower form. Its own record lists a doubt.", "r²SCAN+rVV10": 1.84, "HSE06-D3(BJ)": 1.77, "rev-vdW-DF2": 1.78, "RPBE": 2.29, "ωB97M-V": 1.78}, {"member": "fluorinated monoclinic ZrO₂(-111), with 18.0 F per nm²", "note": "[Zr with 3 C₂H₅] + Zn(C₂H₅)₂ → [Zr with 4 C₂H₅] + ZnF(C₂H₅). It starts from a rebuilt surface, 0.85 eV below the prepared one in r²SCAN+rVV10, in which the Zr atom has already come out onto the surface, 6.4 Å from its site, and has 6 F as neighbours. An O and an F have also traded sites 8 Å from that atom, which gives 0.2 eV of that gain. With 3 C₂H₅, a form with a ligand on a neighbouring atom may lie lower. With 3 C₂H₅, 1 of the surface's own O has changed site. That state's energy includes this, on which the methods can differ much. With 3 C₂H₅, the Zr atom has moved 6.4 Å from its place in the rebuilt surface. With 4 C₂H₅, a form with a ligand on a neighbouring atom may lie lower. With 4 C₂H₅, 1 of the surface's own O has changed site. That state's energy includes this, on which the methods can differ much. With 4 C₂H₅, the Zr atom has moved 6.5 Å from its place in the rebuilt surface. With 4 C₂H₅, a ligand is mainly bonded to a neighbouring Zr atom. The whole face can rebuild to a lower form. Its own record lists a doubt.", "r²SCAN+rVV10": 1.7, "HSE06-D3(BJ)": 1.59, "rev-vdW-DF2": 1.63, "RPBE": 2.0, "ωB97M-V": 1.72}, {"member": "fluorinated rutile SnO₂(110), with 9.3 F per nm²", "note": "[Sn with 3 C₂H₅] + Zn(C₂H₅)₂ → [Sn with 4 C₂H₅] + ZnF(C₂H₅). With 3 C₂H₅, 2 of the surface's own O have changed site. That state's energy includes this, on which the methods can differ much. With 3 C₂H₅, the Sn atom has moved 5.2 Å from its site, and is already partly removed. On the surface SnC₈H₂₀ is held as a cation, with a Bader charge of +0.5. With 4 C₂H₅, the Sn atom has moved 6.8 Å from its site, and is already partly removed. By a learned potential, the surface with 3 C₂H₅ on its Sn atom and 3 F fewer is metastable by about 2.2 eV. Its own record lists a doubt.", "r²SCAN+rVV10": 1.04, "HSE06-D3(BJ)": 1.06, "rev-vdW-DF2": 0.73, "RPBE": 0.76, "ωB97M-V": 1.06}, {"member": "β-ZrF₄(-111)", "note": "[Zr with 3 C₂H₅] + Zn(C₂H₅)₂ → [Zr with 4 C₂H₅] + ZnF(C₂H₅). With 3 C₂H₅, a form with a ligand on a neighbouring atom may lie lower. With 4 C₂H₅, a ligand is mainly bonded to a neighbouring Zr atom. By DFT, the surface with 4 C₂H₅ on its Zr atom and 4 F fewer is metastable by about 0.3 eV.", "r²SCAN+rVV10": 1.83, "HSE06-D3(BJ)": 1.66, "rev-vdW-DF2": 1.72, "ωB97M-V": 1.94}, {"member": "β-ZrF₄(100)", "note": "[Zr with 3 C₂H₅] + Zn(C₂H₅)₂ → [Zr with 4 C₂H₅] + ZnF(C₂H₅). With 3 C₂H₅, a form with a ligand on a neighbouring atom may lie lower. With 4 C₂H₅, a form with a ligand on a neighbouring atom may lie lower. With 4 C₂H₅, a ligand is mainly bonded to a neighbouring Zr atom. With 4 C₂H₅, the bonding C of one lies under the surface, and no way there was calculated. So that state's energy isn't that of binding on top.", "r²SCAN+rVV10": 1.8, "HSE06-D3(BJ)": 1.88, "rev-vdW-DF2": 1.81, "RPBE": 2.57, "ωB97M-V": 1.91}, {"member": "β-ZrF₄(100) with one added ZrF₄ unit", "note": "[Zr with 3 C₂H₅] + Zn(C₂H₅)₂ → [Zr with 4 C₂H₅] + ZnF(C₂H₅). It starts from a rebuilt surface, 0.06 eV below the prepared one in r²SCAN+rVV10, in which the Zr atom has 6 F as neighbours. HSE06-D3(BJ), rev-vdW-DF2 and above all RPBE put the prepared surface below the rebuilt one, which shifts their values wherever only one side is rebuilt. With 3 C₂H₅, a form with a ligand on a neighbouring atom may lie lower. With 3 C₂H₅, a ligand is mainly bonded to a neighbouring Zr atom. With 4 C₂H₅, a form with a ligand on a neighbouring atom may lie lower. With 4 C₂H₅, the Zr atom has moved 2.1 Å from its place in the rebuilt surface.", "r²SCAN+rVV10": 1.89, "HSE06-D3(BJ)": 1.85, "rev-vdW-DF2": 1.81, "RPBE": 2.0, "ωB97M-V": 1.94}]}, {"quantity": "the energy of the whole removal from this site by that reagent, in eV", "methods_and_checks": ["A model of a step in thermal atomic layer etching. Materials and reagents are varied systematically, so this pair needn't be a known or workable etch. Each value is the energy of its equation's right side less the left, so a large positive one is a very unfavourable step. What isn't in square brackets is a gas. Each gas is the one written molecule, though some would condense or form dimers, as those of Al and Ga do strongly. Plane-wave PAW DFT, with no zero-point terms. Learned potentials proposed the structures, r²SCAN+rVV10 converged them, and any other method is a single point on those. RPBE has no dispersion term, so can put a state that dispersion binds, as it does a large adsorbed molecule, far too high. This sort missed our check against the temperatures at which chlorosilanes and TiCl₄ begin to etch fluoride powders, which tests only an order. Over 17 cases, the energy of an atom's whole removal from one flat face in r²SCAN+rVV10 put 28 of 38 like pairs (74%) in the measured order, where the mark was 75% and chance gives 50%. Those cases rest on seven slabs, and no other ligand or sort of surface was tested. With two or more ligands on the atom, one search alone can miss a far lower form. "], "members": [{"member": "HfF₄(-111)", "note": "[surface] + 4 Zn(C₂H₅)₂ → [vacancy] + Hf(C₂H₅)₄ + 4 ZnF(C₂H₅). This slab ends otherwise than ZrF₄'s of the same face, with two terminal F on the site for one, so their difference isn't the element's.", "r²SCAN+rVV10": 7.84, "HSE06-D3(BJ)": 7.61, "rev-vdW-DF2": 7.17, "RPBE": 6.17, "ωB97M-V": 7.85}, {"member": "HfF₄(100)", "note": "[surface] + 4 Zn(C₂H₅)₂ → [vacancy] + Hf(C₂H₅)₄ + 4 ZnF(C₂H₅).", "r²SCAN+rVV10": 8.52, "HSE06-D3(BJ)": 8.04, "rev-vdW-DF2": 7.52, "RPBE": 5.82, "ωB97M-V": 8.58}, {"member": "HfF₄(100) with one added HfF₄ unit", "note": "[surface] + 4 Zn(C₂H₅)₂ → [vacancy] + Hf(C₂H₅)₄ + 4 ZnF(C₂H₅). It starts from a rebuilt surface, 0.09 eV below the prepared one in r²SCAN+rVV10, in which the Hf atom has 6 F as neighbours. HSE06-D3(BJ), rev-vdW-DF2 and above all RPBE put the prepared surface below the rebuilt one, which shifts their values wherever only one side is rebuilt.", "r²SCAN+rVV10": 7.09, "HSE06-D3(BJ)": 6.42, "rev-vdW-DF2": 6.09, "ωB97M-V": 7.17}, {"member": "SnF₄(001)", "note": "[surface] + 4 Zn(C₂H₅)₂ → [vacancy] + Sn(C₂H₅)₄ + 4 ZnF(C₂H₅). Its own record lists a doubt.", "r²SCAN+rVV10": 2.78, "HSE06-D3(BJ)": 2.06, "rev-vdW-DF2": 1.35, "RPBE": -0.1, "ωB97M-V": 2.35}, {"member": "amorphous HfF₄", "note": "[surface] + 4 Zn(C₂H₅)₂ → [vacancy] + Hf(C₂H₅)₄ + 4 ZnF(C₂H₅). Its own record lists a doubt.", "r²SCAN+rVV10": 7.87, "HSE06-D3(BJ)": 7.54, "rev-vdW-DF2": 7.05, "RPBE": 5.72, "ωB97M-V": 7.95}, {"member": "amorphous HfOF₂", "note": "[surface] + 4 Zn(C₂H₅)₂ → [vacancy] + Hf(C₂H₅)₄ + 4 ZnF(C₂H₅). It starts from a rebuilt surface, 0.24 eV below the prepared one in r²SCAN+rVV10, in which the Hf atom has moved 2.1 Å and has 6 F and 1 O as neighbours. Its own record lists a doubt.", "r²SCAN+rVV10": 8.07, "HSE06-D3(BJ)": 7.46, "rev-vdW-DF2": 7.07, "ωB97M-V": 8.18}, {"member": "amorphous HfO₂ with 6.7 F per nm²", "note": "[surface] + 4 Zn(C₂H₅)₂ → [vacancy] + Hf(C₂H₅)₄ + 4 ZnF(C₂H₅). It starts from a rebuilt surface, 0.21 eV below the prepared one in r²SCAN+rVV10, in which the Hf atom has 5 F and 1 O as neighbours. An O and an F beside that atom have traded sites. Around the vacancy, 1 of the surface's own O has changed site. That state's energy includes this, on which the methods can differ much. The whole face can rebuild to a lower form. Its own record lists a doubt.", "r²SCAN+rVV10": 9.4, "HSE06-D3(BJ)": 9.08, "rev-vdW-DF2": 8.46, "RPBE": 6.98, "ωB97M-V": 9.56}, {"member": "amorphous ZrF₄", "note": "[surface] + 4 Zn(C₂H₅)₂ → [vacancy] + Zr(C₂H₅)₄ + 4 ZnF(C₂H₅). Its own record lists a doubt.", "r²SCAN+rVV10": 7.99, "HSE06-D3(BJ)": 7.71, "rev-vdW-DF2": 7.41, "RPBE": 6.56, "ωB97M-V": 8.12}, {"member": "fluorinated monoclinic HfO₂(-111), with 18.3 F per nm²", "note": "[surface] + 4 Zn(C₂H₅)₂ → [vacancy] + Hf(C₂H₅)₄ + 4 ZnF(C₂H₅). It starts from a rebuilt surface, 1.19 eV below the prepared one in r²SCAN+rVV10, in which the Hf atom has already come out onto the surface, 6.3 Å from its site, and has 6 F as neighbours. An O and an F have also traded sites 8 Å from that atom, which gives 0.2 eV of that gain. The whole face can rebuild to a lower form. Its own record lists a doubt.", "r²SCAN+rVV10": 7.65, "HSE06-D3(BJ)": 7.4, "rev-vdW-DF2": 7.01, "RPBE": 6.04, "ωB97M-V": 7.76}, {"member": "fluorinated monoclinic ZrO₂(-111), with 18.0 F per nm²", "note": "[surface] + 4 Zn(C₂H₅)₂ → [vacancy] + Zr(C₂H₅)₄ + 4 ZnF(C₂H₅). It starts from a rebuilt surface, 0.85 eV below the prepared one in r²SCAN+rVV10, in which the Zr atom has already come out onto the surface, 6.4 Å from its site, and has 6 F as neighbours. An O and an F have also traded sites 8 Å from that atom, which gives 0.2 eV of that gain. The whole face can rebuild to a lower form. Its own record lists a doubt.", "r²SCAN+rVV10": 7.68, "HSE06-D3(BJ)": 7.44, "rev-vdW-DF2": 7.12, "RPBE": 6.11, "ωB97M-V": 7.85}, {"member": "fluorinated rutile SnO₂(110), with 9.3 F per nm²", "note": "[surface] + 4 Zn(C₂H₅)₂ → [vacancy] + Sn(C₂H₅)₄ + 4 ZnF(C₂H₅). Its own record lists a doubt.", "r²SCAN+rVV10": 4.17, "HSE06-D3(BJ)": 3.75, "rev-vdW-DF2": 2.76, "RPBE": 1.1, "ωB97M-V": 4.03}, {"member": "β-ZrF₄(-111)", "note": "[surface] + 4 Zn(C₂H₅)₂ → [vacancy] + Zr(C₂H₅)₄ + 4 ZnF(C₂H₅).", "r²SCAN+rVV10": 7.76, "HSE06-D3(BJ)": 7.39, "rev-vdW-DF2": 7.05, "RPBE": 5.75, "ωB97M-V": 7.88}, {"member": "β-ZrF₄(100)", "note": "[surface] + 4 Zn(C₂H₅)₂ → [vacancy] + Zr(C₂H₅)₄ + 4 ZnF(C₂H₅).", "r²SCAN+rVV10": 8.47, "HSE06-D3(BJ)": 8.07, "rev-vdW-DF2": 7.59, "RPBE": 5.87, "ωB97M-V": 8.63}, {"member": "β-ZrF₄(100) with one added ZrF₄ unit", "note": "[surface] + 4 Zn(C₂H₅)₂ → [vacancy] + Zr(C₂H₅)₄ + 4 ZnF(C₂H₅). It starts from a rebuilt surface, 0.06 eV below the prepared one in r²SCAN+rVV10, in which the Zr atom has 6 F as neighbours. HSE06-D3(BJ), rev-vdW-DF2 and above all RPBE put the prepared surface below the rebuilt one, which shifts their values wherever only one side is rebuilt.", "r²SCAN+rVV10": 7.12, "HSE06-D3(BJ)": 6.51, "rev-vdW-DF2": 6.23, "ωB97M-V": 7.26}]}]}